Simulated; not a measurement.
{"formula": "Ba3Sr3Bi2N2", "space_group": "P6_3/mmc", "property": "infrared spectrum", "method": {"name": "r²SCAN+rVV10, from the harmonic vibrations at Γ and the Born charges, with the response to a field in r²SCAN", "program": "dft", "known_error": "In our tests of r²SCAN on 200 measured infrared and Raman lines of 41 crystals, half of the frequencies were within 1.6% and nine in ten within 7%, soft ones worst, but no intensity was compared with a measurement."}, "notes": ["Only a few kinds of bond are examined in naming a mode's motion, so it may also stretch others.", "The lines are at their harmonic, transverse frequencies. Stability away from Γ wasn't calculated. Intensities are areas, averaged over directions and for a mole of the formula as it's written. A relative one has the largest as 100, and is null where symmetry forbids the line. Brackets give the direction of the field that is absorbed. Only the main shares of the kinetic energy are given.", "The remaining notes are on the crystal's structure and ground state.", "The ground state's two gaps alone don't show whether spin–orbit coupling has inverted the bands.", "Without spin–orbit coupling, the gap in r²SCAN+rVV10 of a compound of Pb, Bi or Po can be far wider than the real one, as it is in PbTe and Bi₂Te₃.", "With spin–orbit coupling a gap in r²SCAN+rVV10 is usually too narrow, unless the bands are inverted, so it needn't be nearer the real one than the gap without."], "caution": "Some of these results are doubtful; see the notes after them.", "structure": {"cell": {"a": 7.496, "c": 12.632}, "sites": [["Ba", "6h", 0.8261, 0.6522, 0.25], ["Sr", "6g", 0.5, 0, 0], ["Bi", "2a", 0, 0, 0], ["Bi", "2c", "1/3", "2/3", 0.25], ["N", "4f", "1/3", "2/3", 0.6143]], "relaxed_in": "r²SCAN+rVV10", "starting_structure": "a calculated one from the Materials Project"}, "values": {"infrared_active_lines": 12, "strongest_line_cm-1": 287, "its_intensity_km_per_mol": 5581, "total_intensity_km_per_mol": 9817, "highest_polar_longitudinal_frequency_cm-1": 364, "lines": [{"frequency_cm-1": 15, "symmetry": "E2u", "relative_intensity": null, "raman_active": false, "kinetic_energy": "Sr 71%, Ba 26%"}, {"frequency_cm-1": 33, "symmetry": "B1u", "relative_intensity": null, "raman_active": false, "kinetic_energy": "Sr 64%, Ba 36%"}, {"frequency_cm-1": 41, "symmetry": "E1u (⊥ c)", "relative_intensity": 0, "raman_active": false, "kinetic_energy": "Sr 64%, Ba 20%, Bi 15%"}, {"frequency_cm-1": 45, "symmetry": "E2g", "relative_intensity": null, "raman_active": true, "kinetic_energy": "Ba 54%, Bi 45%"}, {"frequency_cm-1": 49, "symmetry": "A1u", "relative_intensity": null, "raman_active": false, "kinetic_energy": "Sr 100%"}, {"frequency_cm-1": 50, "symmetry": "A2u (∥ c)", "relative_intensity": 2, "raman_active": false, "kinetic_energy": "Bi 83%"}, {"frequency_cm-1": 51, "symmetry": "B1g", "relative_intensity": null, "raman_active": false, "kinetic_energy": "Bi 98%"}, {"frequency_cm-1": 54, "symmetry": "E2u", "relative_intensity": null, "raman_active": false, "kinetic_energy": "Bi 85%"}, {"frequency_cm-1": 57, "symmetry": "A2g", "relative_intensity": null, "raman_active": false, "kinetic_energy": "Ba 100%"}, {"frequency_cm-1": 60, "symmetry": "E1u (⊥ c)", "relative_intensity": 6, "raman_active": false, "kinetic_energy": "Bi 75%, Sr 19%"}, {"frequency_cm-1": 62, "symmetry": "B2u", "relative_intensity": null, "raman_active": false, "kinetic_energy": "Bi 98%"}, {"frequency_cm-1": 66, "symmetry": "A2u (∥ c)", "relative_intensity": 3, "raman_active": false, "kinetic_energy": "Bi 79%"}, {"frequency_cm-1": 66, "symmetry": "B1u", "relative_intensity": null, "raman_active": false, "kinetic_energy": "Ba 64%, Sr 36%"}, {"frequency_cm-1": 70, "symmetry": "E1u (⊥ c)", "relative_intensity": 3, "raman_active": false, "kinetic_energy": "Bi 63%, Ba 35%"}, {"frequency_cm-1": 73, "symmetry": "E2u", "relative_intensity": null, "raman_active": false, "kinetic_energy": "Ba 47%, Sr 39%"}, {"frequency_cm-1": 73, "symmetry": "E2g", "relative_intensity": null, "raman_active": true, "kinetic_energy": "Ba 51%, Bi 49%"}, {"frequency_cm-1": 73, "symmetry": "E1g", "relative_intensity": null, "raman_active": true, "kinetic_energy": "Ba 100%"}, {"frequency_cm-1": 88, "symmetry": "E1u (⊥ c)", "relative_intensity": 2, "raman_active": false, "kinetic_energy": "Sr 51%, Ba 42%"}, {"frequency_cm-1": 97, "symmetry": "E2u", "relative_intensity": null, "raman_active": false, "kinetic_energy": "Sr 96%"}, {"frequency_cm-1": 103, "symmetry": "B1g", "relative_intensity": null, "raman_active": false, "kinetic_energy": "Ba 95%"}, {"frequency_cm-1": 106, "symmetry": "E2g", "relative_intensity": null, "raman_active": true, "kinetic_energy": "Ba 94%"}, {"frequency_cm-1": 107, "symmetry": "B2u", "relative_intensity": null, "raman_active": false, "kinetic_energy": "Sr 81%, Ba 16%"}, {"frequency_cm-1": 113, "symmetry": "E1u (⊥ c)", "relative_intensity": 0, "raman_active": false, "kinetic_energy": "Sr 53%, Ba 46%"}, {"frequency_cm-1": 119, "symmetry": "A2u (∥ c)", "relative_intensity": 0, "raman_active": false, "kinetic_energy": "Sr 69%, Ba 30%"}, {"frequency_cm-1": 135, "symmetry": "B2u", "relative_intensity": null, "raman_active": false, "kinetic_energy": "Ba 71%, Sr 29%"}, {"frequency_cm-1": 138, "symmetry": "E1u (⊥ c)", "relative_intensity": 0, "raman_active": false, "kinetic_energy": "Sr 87%"}, {"frequency_cm-1": 139, "symmetry": "E2u", "relative_intensity": null, "raman_active": false, "kinetic_energy": "Sr 89%"}, {"frequency_cm-1": 142, "symmetry": "A1g", "relative_intensity": null, "raman_active": true, "kinetic_energy": "Ba 100%"}, {"frequency_cm-1": 186, "symmetry": "A2u (∥ c)", "relative_intensity": 4, "raman_active": false, "kinetic_energy": "Sr 85%"}, {"frequency_cm-1": 189, "symmetry": "B2u", "relative_intensity": null, "raman_active": false, "kinetic_energy": "Sr 86%"}, {"frequency_cm-1": 231, "symmetry": "A2u (∥ c)", "relative_intensity": 56, "raman_active": false, "kinetic_energy": "N 93%", "motion": "stretches Ba–N"}, {"frequency_cm-1": 234, "symmetry": "E2u", "relative_intensity": null, "raman_active": false, "kinetic_energy": "N 97%", "motion": "stretches Sr–N and Ba–N"}, {"frequency_cm-1": 287, "symmetry": "E1u (⊥ c)", "relative_intensity": 100, "raman_active": false, "kinetic_energy": "N 97%", "motion": "stretches Sr–N and Ba–N"}, {"frequency_cm-1": 320, "symmetry": "E1g", "relative_intensity": null, "raman_active": true, "kinetic_energy": "N 100%", "motion": "stretches Sr–N and Ba–N"}, {"frequency_cm-1": 347, "symmetry": "B1g", "relative_intensity": null, "raman_active": false, "kinetic_energy": "N 97%", "motion": "stretches Ba–N and Sr–N"}, {"frequency_cm-1": 360, "symmetry": "E2g", "relative_intensity": null, "raman_active": true, "kinetic_energy": "N 99%", "motion": "stretches Sr–N and Ba–N"}, {"frequency_cm-1": 380, "symmetry": "B2u", "relative_intensity": null, "raman_active": false, "kinetic_energy": "N 97%", "motion": "stretches Ba–N and Sr–N"}, {"frequency_cm-1": 409, "symmetry": "A1g", "relative_intensity": null, "raman_active": true, "kinetic_energy": "N 100%", "motion": "stretches Ba–N and Sr–N"}]}, "ground_state": {"method": "r²SCAN+rVV10", "program": "dft", "energy_above_hull_meV_per_atom": 11, "magnetic_order": "none"}, "notes_on_the_results": {"notes": ["By symmetry, the optical modes are 2A1g + 2E1g + 4E2g, seen in Raman spectra alone; 5A2u + 7E1u, seen in infrared spectra alone; and A1u + A2g + 3B1g + 2B1u + 5B2u + 6E2u, seen in neither.", "The Born charges, as means over directions and each element's atoms, are 2.57 for Ba, 2.59 for Sr, −3.25 for Bi and −4.49 for N.", "The lowest vibration at Γ, at 15 cm⁻¹, is too near zero to tell whether the crystal would distort.", "Spin–orbit coupling may invert the bands, and these values, which leave it out, could then be far off."]}, "run_times": {"this_property": ["r²SCAN+rVV10 finite-difference Γ-point phonons with their ground state (20 atoms, 75 k-points): 3.5 min on 16 vCPUs (AMD EPYC).", "r²SCAN DFPT permittivity and Born charges with their ground state (20 atoms, 75 k-points, further k-points of its own for the field's response): 2.2 min on 16 vCPUs (AMD EPYC).", "Together these used 92 vCPU-minutes."]}}